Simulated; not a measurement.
{"formula": "Fr2LiCeBr6", "space_group": "Fm-3m", "property": "phonon spectrum", "method": {"name": "harmonic phonons by finite displacements in r²SCAN+U", "program": "The DFT code for the forces and phonopy 4.13 for the interpolation, with our own scripts for the force constants and sums", "known_error": "In our tests of r²SCAN on magnetic insulators, mostly with a U, the highest optical frequency at Γ, without any longitudinal shift, was typically 1% from the measured one and at worst 35% (17 crystals), and the entropy, which lacks the spins' part, up to 22% too low (4)."}, "notes": ["The force constants are from frozen waves at 3 distinct wavevectors, on a superlattice that is at least 16 Å across.", "The LO–TO splitting is from Born charges and ε∞ found by perturbation theory with PBEsol+U, on the crystal as relaxed in PBEsol+U, with a U of 4 eV on Ce, so the longitudinal modes and the highest frequency are less sure than the rest.", "The optical frequencies at Γ are without the shift of the longitudinal modes.", "The sums over the modes are given whether or not the crystal survives to each temperature, and leave out anharmonicity, thermal expansion and the spins' part.", "An instability between the calculated wavevectors could be missed, as could a weak one to a uniform strain.", "The Debye temperature is that of a Debye spectrum with the same mean frequency, and can lie far from the usual one, which rests on the sound waves.", "The dispersion's lines are in the reciprocal axes of the conventional cell, and run from Γ up to the wave that doubles the primitive cell. A point with * is interpolated, which is least sure for the lowest branches, and can make a real mode imaginary. At ζ = 0 the longitudinal modes have their shift for that direction.", "The vibrations are calculated without spin–orbit coupling, which can shift them with such heavy atoms.", "The remaining notes are on the crystal's structure and ground state.", "Nearly all the compounds of Fr from which the hull is built are copies of like elements' compounds, so a missing competing phase is likelier than usual.", "In our tests on UO₂, CeO₂ and CeF₃, the gap in r²SCAN+U was about 1 to 3 eV too narrow (against the measured gaps in Chen and Kaltsoyannis, J. Phys. Chem. C 126, 11426, 2022; Lukens et al., Chemical Science, 2023; and Itoh et al., Journal of Luminescence, 2009).", "r²SCAN+U can choose the wrong magnetic order, or give one to a crystal that really has none."], "caution": "The crystal's structure or ground state is in some doubt; see the notes after the results.", "values": {"has_imaginary_modes": false, "highest_frequency_cm-1": 223, "optical_frequencies_at_gamma_cm-1": [23, 23, 23, 33, 33, 33, 40, 40, 40, 52, 52, 52, 74, 74, 74, 77, 77, 77, 125, 125, 149, 149, 149, 170, 197, 197, 197], "highest_longitudinal_frequency_at_gamma_cm-1": 216, "frequencies_at_zone_boundary_cm-1": {"L": [23, 23, 30, 30, 33, 34, 39, 39, 41, 41, 43, 43, 60, 61, 61, 68, 68, 72, 72, 72, 85, 134, 134, 155, 157, 157, 178, 178, 195, 223], "X": [24, 29, 29, 30, 31, 31, 40, 40, 41, 55, 56, 56, 57, 57, 58, 60, 60, 68, 71, 71, 80, 125, 149, 149, 149, 153, 163, 195, 195, 199]}, "dispersion_cm-1": {"(ζ, 0, 0)": {"ζ = 0": [0, 0, 0, 23, 23, 23, 33, 33, 33, 40, 40, 45, 52, 52, 52, 74, 74, 77, 77, 77, 83, 125, 125, 149, 149, 170, 189, 197, 197, 216], "ζ = 1/2*": [20, 20, 24, 31, 32, 32, 32, 37, 37, 40, 40, 53, 54, 54, 54, 72, 72, 74, 74, 77, 78, 125, 137, 150, 150, 157, 180, 198, 198, 210], "ζ = 1": [24, 29, 29, 30, 31, 31, 40, 40, 41, 55, 56, 56, 57, 57, 58, 60, 60, 68, 71, 71, 80, 125, 149, 149, 149, 153, 163, 195, 195, 199]}, "(ζ, ζ, 0)": {"ζ = 0": [0, 0, 0, 23, 23, 23, 33, 33, 33, 40, 40, 45, 52, 52, 52, 74, 74, 77, 77, 77, 83, 125, 125, 149, 149, 170, 189, 197, 197, 216], "ζ = 1/2*": [22, 26, 30, 31, 34, 35, 36, 38, 39, 43, 43, 51, 52, 55, 62, 69, 70, 72, 72, 76, 81, 132, 134, 151, 155, 157, 175, 187, 200, 213], "ζ = 1": [24, 29, 29, 30, 31, 31, 40, 40, 41, 55, 56, 56, 57, 57, 58, 60, 60, 68, 71, 71, 80, 125, 149, 149, 149, 153, 163, 195, 195, 199]}, "(ζ, ζ, ζ)": {"ζ = 0": [0, 0, 0, 23, 23, 23, 33, 33, 33, 40, 40, 45, 52, 52, 52, 74, 74, 77, 77, 77, 83, 125, 125, 149, 149, 170, 189, 197, 197, 216], "ζ = 1/4*": [16, 16, 29, 29, 30, 30, 33, 33, 33, 42, 42, 49, 49, 56, 56, 72, 72, 74, 74, 76, 84, 129, 129, 151, 151, 161, 190, 190, 193, 220], "ζ = 1/2": [23, 23, 30, 30, 33, 34, 39, 39, 41, 41, 43, 43, 60, 61, 61, 68, 68, 72, 72, 72, 85, 134, 134, 155, 157, 157, 178, 178, 195, 223]}}, "density_of_states": {"bin_width_cm-1": 20, "percent_of_modes": [1, 26, 21, 20, 2, 0, 6, 9, 4, 7, 3, 0]}, "mean_frequency_cm-1": 84, "mean_frequency_by_element_cm-1": {"Fr": 33, "Li": 184, "Ce": 114, "Br": 80}, "debye_temperature_of_the_mean_frequency_K": 162, "widest_gap_cm-1": 40, "branch_groups": [{"branches": 21, "range_cm-1": [0, 85], "kinetic_energy_percent": {"Br": 64, "Fr": 29}}, {"branches": 9, "range_cm-1": [125, 223], "kinetic_energy_percent": {"Br": 51, "Li": 33, "Ce": 16}}], "zero_point_energy_meV_per_atom": 15.7, "vibrational_free_energy_meV_per_atom": {"50 K": 13, "100 K": 1, "200 K": -37, "298 K": -86, "600 K": -283, "1000 K": -604}, "vibrational_entropy_J_per_K_mol_atoms": {"50 K": 14.7, "100 K": 27.8, "200 K": 43.7, "298 K": 53.3, "600 K": 70.6, "1000 K": 83.3}, "isochoric_heat_capacity_J_per_K_mol_atoms": {"50 K": 16.2, "100 K": 21.4, "200 K": 23.9, "298 K": 24.5, "600 K": 24.8, "1000 K": 24.9}, "isochoric_specific_heat_at_298_K_J_per_g_K": 0.228, "mean_on_site_force_constant_N_per_m": {"Fr": 16, "Li": 14, "Ce": 136, "Br": 40}, "rms_displacement_along_one_axis_at_298_K_Å": {"Fr": 0.191, "Li": 0.206, "Ce": 0.125, "Br": 0.185}, "rms_displacement_along_one_axis_at_0_K_Å": {"Fr": 0.05, "Li": 0.118, "Ce": 0.04, "Br": 0.06}}, "structure": {"cell": {"a": 11.332}, "sites": [["Fr", "8c", 0.25, 0.25, 0.25], ["Li", "4a", 0, 0, 0], ["Ce", "4b", 0.5, 0.5, 0.5], ["Br", "24e", 0.244, 0, 0]], "relaxed_in": "r²SCAN+U (U = 1 eV on Ce)", "starting_structure": "a guess, made by putting other elements into another crystal's structure, with its cell estimated from like compounds, by learned potentials and a fit to DFT's volumes"}, "ground_state": {"method": "r²SCAN+U", "program": "dft", "energy_above_hull_meV_per_atom": 0, "magnetic_order": "ferromagnetic", "kind_of_order_is_decided_in_this_method": false}, "notes_on_the_results": {"notes": ["The zone's boundary is listed only where a wave doubles the cell. The softest mode there has 54% of its kinetic energy on Fr and 36% on Br, and moves the atoms mostly across the wavevector. Fr moves furthest.", "The forces are those of its calculated ferromagnetic order at 0 K.", "The remaining notes are on the crystal's structure and ground state.", "The magnetic order is undecided, since the lowest states are too close to rank with confidence. The spins lie 8.0 Å or more apart and hardly couple, so they would be paramagnetic at all but the lowest temperatures."]}, "run_times": {"this_property": ["r²SCAN+U single point (10 atoms, 4×4×4 k-mesh, spin-polarised): 35 s on 4 vCPUs (AMD EPYC).", "r²SCAN+U single point, 12 runs (spin-polarised): from 42 s (10 atoms, 4×4×4 k-mesh) to 1.8 min (20 atoms, 32 k-points) on 16 vCPUs (AMD EPYC), summing to 15 min.", "PBEsol+U single point, 5 runs (10 atoms, spin-polarised): from 3 s (16 k-points, light settings) to 8 s (5×5×5 k-mesh) on 4 vCPUs (AMD EPYC), summing to 25 s.", "PBEsol+U search for the lowest filling of the orbitals, 2 runs (10 atoms, 2×2×2 k-mesh, spin-polarised, light settings): 3 s each on 4 vCPUs (AMD EPYC).", "PBEsol+U relaxation (10 atoms, 3×3×3 k-mesh, spin-polarised, 6 steps): 18 s on 4 vCPUs (AMD EPYC).", "PBEsol+U single point with band energies, 2 runs (10 atoms, 5×5×5 k-mesh, spin-polarised): 8 s (bands at 2 k-points) and 10 s (bands at 20 k-points) on 4 vCPUs (AMD EPYC).", "PBEsol+U DFPT permittivity and Born charges with their ground state (10 atoms, 3×3×3 k-mesh, 4×4×4 k-mesh for the field's response in a reduced basis, 8×8×8 k-mesh for the sum of the electric susceptibility, spin-polarised): 96 s on 4 vCPUs (AMD EPYC).", "phonopy, phonon spectrum and thermal properties from given force constants (10 atoms): 2 s on 4 vCPUs (AMD EPYC).", "phonopy, phonon density of states from given force constants (10 atoms): 3 s on 4 vCPUs (AMD EPYC).", "phonopy, phonon dispersion from given force constants (10 atoms): 2 s on 4 vCPUs (AMD EPYC).", "Together these used 4.3 vCPU-hours."]}}